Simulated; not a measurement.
{"formula": "PbMnO3", "space_group": "P2/c", "property": "relaxed structure and formation energy", "method": {"name": "r²SCAN+U+rVV10 (U = 1.7 eV on Mn)", "program": "dft", "known_error": "On oxides and halides with a U in our tests, it missed measured formation enthalpies by 0.03 eV per atom and volumes by 2% on average. Its competing phases and elements may have used any of our builds. Put on one zero, their energies agreed within 0.13 meV per atom in nine of ten, but about one magnetic run in fifty ended in another state."}, "notes": ["The values with spin–orbit coupling rest on a further run, with no atom moved and the spins started along c. All the others leave it out. In our tests on four compounds of Pb, formation energies lay 0.12 eV per atom below measured enthalpies on average without the coupling, and 0.03 below with it.", "The hull is built from a list of measured and predicted phases of these elements, in the same method. Most of those were relaxed by a learned potential and then loosely by DFT, which in a few left the potential's cell as it was.", "The energies of the metals with a U, and of O₂, F₂ and Cl₂, each have a shift that is fitted to measured formation enthalpies.", "The states at the Fermi level are averaged over about 0.1 eV.", "A label such as Mn1 counts that element's sites, in the structure's order.", "The formation energy is relative to fcc Pb, Mn's fitted energy and O₂'s fitted energy.", "r²SCAN+U+rVV10 can choose the wrong magnetic order, or give one to a crystal that really has none."], "caution": "Some of these results are doubtful; see the notes after them.", "values": {"formation_energy_eV_per_atom": -1.554, "energy_above_hull_meV_per_atom": 127, "band_gap_eV": 0.0, "states_at_fermi_level_per_eV_per_atom": 0.33, "unenhanced_sommerfeld_coefficient_mJ_per_K2_per_mol_of_atoms": 0.78, "density_g_per_cm3": 7.02, "volume_Å3_per_atom": 14.67, "magnetic_order": "ferromagnetic", "kind_of_order_is_decided_in_this_method": true, "net_moment_μB_per_formula_unit": 3.0, "formation_energy_with_spin_orbit_eV_per_atom": -1.504, "band_gap_with_spin_orbit_eV": 0.0, "states_at_fermi_level_with_spin_orbit_per_eV_per_atom": 0.34, "dimensions_of_bonding": 2, "is_polar": false, "nearest_neighbours_Å": {"Mn–O": 1.91, "Pb–O": 2.29}, "neighbours": {"Pb": "4 O (2 at 2.29, 1 at 2.30 and 1 at 2.31 Å) [PbO₄, all to one side, with angles of 70, 77 and 115°]", "Mn1 and Mn2": "6 O at 1.91 to 2.02 Å [MnO₆ octahedron, angles 80 to 100°]", "O1 and O2": "4 Pb at 2.29 to 2.31 Å", "O3 and O4": "3 Mn at 1.91 to 2.02 Å"}, "shortest_distances_of_other_pairs_Å": {"Mn–Mn": 2.85, "Pb–Pb": 3.6, "Pb–Mn": 3.77}, "lowest_mixture_of_other_formulas": [{"formula": "Pb2Mn3O8", "space_group": "C2/m", "share_of_atoms": 0.65, "formation_energy_eV_per_atom": -1.723, "structure_is_from": "our own calculations"}, {"formula": "Pb2MnO4", "space_group": "P-42_1c", "share_of_atoms": 0.35, "formation_energy_eV_per_atom": -1.583, "structure_is_from": "the Materials Project"}], "energy_above_that_mixture_meV_per_atom": 120}, "structure": {"cell": {"a": 9.96, "b": 5.699, "c": 5.247, "beta": 80.08}, "sites": [["Pb", "4g", 0.3742, 0.25, 0.541], ["Mn", "2e", 0, 0.1255, 0.25], ["Mn", "2e", 0, 0.6252, 0.25], ["O", "2f", 0.5, 0.0024, 0.25], ["O", "2f", 0.5, 0.5023, 0.25], ["O", "4g", 0.0965, 0.1231, 0.8882], ["O", "4g", 0.0972, 0.3756, 0.3795]], "relaxed_in": "r²SCAN+U+rVV10 (U = 1.7 eV on Mn)", "before_relaxation": {"source": "a calculated one from the Materials Project", "space_group": "P2/c", "cell": {"a": 10.047, "b": 5.846, "c": 5.405, "beta": 91.9}, "sites": [["Pb", "4g", 0.378, 0.2501, 0.4928], ["Mn", "2e", 0, 0.1239, 0.25], ["Mn", "2e", 0, 0.6253, 0.25], ["O", "2f", 0.5, 0.0037, 0.25], ["O", "2f", 0.5, 0.5023, 0.25], ["O", "4g", 0.0955, 0.1234, 0.9257], ["O", "4g", 0.0969, 0.3732, 0.4138]]}}, "notes_on_the_results": {"notes": ["DFT reaches this structure both by itself and after a learned potential has taken the relaxation's first steps. No distortion of lower symmetry was looked for, except any that an order of spins or orbitals brings, so the crystal may be unstable against one.", "Through its 4 O, Pb shares edges with 4 Pb, and corners with 4 Pb (Pb–O–Pb 115°). Through its 6 O, each Mn shares edges with 6 Mn.", "The strongest bonds, judged by their lengths, form layers, and the shortest contact between those is Pb–O at 3.11 Å.", "The crystal lies 127 meV per atom above another structure of this formula, one from Alexandria in space group R-3. That structure has a formation energy of −1.681 eV per atom and 14.7 Å³ per atom, and is listed with 10 atoms in its primitive cell. On its own mesh of k-points, that structure's gap is 1.7 eV in r²SCAN+U+rVV10 (a full calculation may find another magnetic order, and a gap that differs by about 1 eV).", "Occupations of the d shells' natural orbitals, out of 1 for each spin, with U = 1.7 eV on Mn: Mn1, majority 0.99 × 3, 0.60, 0.53 and minority 0.31, 0.28, 0.11, 0.09 × 2; Mn2, majority 0.99 × 3, 0.68, 0.53 and minority 0.29, 0.24, 0.10, 0.09, 0.08.", "The electrons with a U may settle in several states, and this is the lowest that a search found in this cell.", "The crystal comes out as a metal with its U, which suits insulators: a U favours moments, and an order of charges or orbitals that would open a gap can be missed."]}, "run_times": {"relaxation_and_ground_state": ["r²SCAN+U+rVV10 single point, 12 runs (20 atoms, 24 k-points, spin-polarised): from 16 s (light settings) to 48 s on 4 vCPUs (AMD EPYC), summing to 5.7 min.", "r²SCAN+U+rVV10 single point, 38 runs: from 7 s (20 atoms, 36 k-points, spin-polarised) to 64 s (80 atoms, 30 k-points, spin-polarised, light settings) on 16 vCPUs, summing to 13 min.", "r²SCAN+U+rVV10 search for the lowest filling of the orbitals, 3 runs (20 atoms, spin-polarised, light settings): from 35 s (12 k-points) to 97 s (8 k-points) on 4 vCPUs (AMD EPYC), summing to 3.1 min.", "r²SCAN+U+rVV10 relaxation, 9 runs (spin-polarised): from 14 s (20 atoms, 48 k-points, 2 steps) to 97 s (40 atoms, 72 k-points, 8 steps) on 16 vCPUs (AMD EPYC), summing to 8.8 min.", "r²SCAN+U+rVV10 single point with band energies, 2 runs (20 atoms, 336 k-points, spin-polarised): 37 s (bands at 21 k-points) and 73 s (bands at 256 k-points) on 16 vCPUs (AMD EPYC).", "r²SCAN+U+rVV10 single point with density of states (20 atoms, 75 k-points, 600-point k-mesh for the density of states, spin-polarised): 29 s on 16 vCPUs (AMD EPYC).", "r²SCAN+U+rVV10+SOC single point with density of states (20 atoms, 75 k-points, 600-point k-mesh for the density of states): 1.9 min on 16 vCPUs (AMD EPYC).", "Together these used 7.4 vCPU-hours."]}}